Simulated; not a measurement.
{"material": "amorphous W₃₅Ni₂₅P₂₅B₁₅", "nominal_atomic_percent": {"B": 15.0, "Ni": 25.0, "P": 25.0, "W": 35.0}, "how_its_cells_were_made": "The learned potential PET-MAD-S 1.6 cooled 6 melts of about 100 atoms (starting temperature 4100 to 4400 K) at 110 to 120 K/ps, with its pressure corrected to DFT's, to 45% of their starting temperature, and then to 300 K in a few ps. VASP, in r²SCAN at one k-point, without spin, then relaxed each glass's atoms and volume at 0 K. So fast a quench leaves more disorder than a real glass has, and the composition may really crystallise or unmix.", "cell": "Number 1 of 6. One cell's values scatter about the glass's.", "atoms_in_the_cell": {"B": 15, "Ni": 25, "P": 25, "W": 35}, "structure": {"method": "A learned potential's quench, relaxed in r²SCAN by VASP.", "cubic_cell_side_angstrom": 10.832, "positions_angstrom": {"B": [[0.2, 8.53, 6.9], [1.71, 7.09, 10.79], [6.15, 3.47, 3.58], [1.29, 8.81, 2.43], [10.16, 0.0, 0.08], [6.66, 9.59, 5.8], [1.61, 1.32, 2.2], [0.83, 9.22, 8.47], [2.61, 3.03, 10.18], [9.12, 1.31, 6.4], [0.01, 1.63, 6.5], [4.68, 3.12, 6.24], [0.92, 1.68, 3.74], [5.08, 3.98, 4.8], [4.98, 8.08, 3.27]], "Ni": [[5.2, 7.16, 10.37], [0.09, 2.65, 2.22], [6.48, 0.92, 10.37], [10.16, 0.82, 4.72], [7.83, 2.29, 8.82], [0.68, 10.52, 6.59], [2.71, 2.6, 3.3], [8.91, 1.51, 0.48], [0.05, 3.21, 4.76], [4.89, 8.59, 5.16], [7.1, 0.04, 4.3], [6.48, 4.64, 1.98], [2.04, 3.83, 1.14], [4.87, 9.69, 0.09], [1.32, 6.6, 5.86], [7.26, 8.29, 7.43], [3.83, 6.73, 8.15], [1.85, 1.75, 5.54], [8.93, 4.27, 10.1], [9.89, 6.4, 4.04], [8.65, 9.73, 0.57], [6.98, 8.96, 9.82], [2.72, 7.88, 3.97], [8.75, 3.76, 1.78], [7.06, 5.12, 4.42]], "P": [[9.62, 5.74, 8.59], [9.21, 4.67, 5.19], [2.34, 10.61, 8.28], [5.12, 9.84, 7.01], [5.14, 8.63, 8.77], [10.74, 4.49, 1.12], [2.81, 4.81, 2.96], [3.56, 6.69, 5.88], [4.14, 1.69, 1.84], [8.97, 9.77, 3.79], [8.06, 6.15, 2.63], [9.98, 2.49, 9.51], [4.84, 5.77, 1.24], [7.22, 6.56, 6.19], [6.66, 10.36, 1.19], [5.34, 5.29, 9.08], [7.25, 3.24, 0.22], [8.28, 7.56, 0.02], [0.84, 5.2, 4.2], [1.27, 4.69, 7.22], [5.42, 1.98, 8.74], [9.01, 1.73, 2.8], [3.88, 10.54, 4.99], [7.82, 10.52, 8.57], [7.27, 3.49, 7.05]], "W": [[6.65, 1.85, 2.19], [10.58, 10.73, 2.2], [2.81, 4.26, 5.35], [1.07, 6.96, 8.51], [8.88, 9.87, 6.26], [10.33, 6.48, 10.74], [3.55, 1.0, 9.99], [6.54, 7.89, 1.63], [4.71, 6.0, 3.69], [3.95, 1.13, 7.01], [3.14, 5.51, 10.36], [2.87, 8.68, 9.61], [1.87, 10.53, 3.88], [7.35, 8.02, 4.25], [0.22, 8.66, 4.61], [0.93, 1.5, 0.04], [1.49, 2.02, 8.15], [6.83, 0.98, 6.71], [2.67, 8.87, 6.59], [0.84, 4.23, 9.56], [9.54, 6.88, 6.55], [7.96, 2.57, 4.85], [4.85, 3.27, 0.03], [5.4, 5.14, 6.64], [10.14, 0.22, 8.71], [0.52, 9.0, 0.04], [5.06, 1.79, 4.48], [9.66, 8.03, 2.16], [3.61, 3.68, 8.18], [9.82, 3.48, 7.23], [3.41, 7.84, 1.45], [1.1, 6.55, 2.13], [9.48, 8.46, 8.79], [4.9, 10.18, 2.8], [2.66, 10.45, 1.26]]}}, "density": {"method": "The volume that VASP's r²SCAN gave after the learned potential's quench.", "known_error": "Against 31 measured amorphous metals it was 3% high on average, and its root-mean-square error in a change was 9%.", "g_per_cm3": 11.5}, "resistivity": {"method": "Calculated by the Kubo–Greenwood formula, in r²SCAN without spin, by our plane-wave PAW DFT code, at 500 eV on a shifted 3×3×3 mesh. The formula's delta function is broadened to a half-width of 0.1 eV at 1/e of its height. The conductivity is averaged over the axes. The structure is VASP's relaxed one, with no thermal motion, so the temperature enters only by the Fermi function. Spin–orbit coupling, localisation beyond the cell, and a real sample's impurities, voids and surfaces are left out.", "known_error": "It narrowly missed our bar on 93 measured amorphous metals with under 40% of Mn, Fe and Co. It was about 10% low on average, and the root-mean-square error of the logarithm was 26% (32% among films), against 53% for one constant. By a split made afterwards, the 71 that are based on transition metals give 21% against 28%, with 83% of clearly different pairs in the right order, where our bar is 85%. All ten that measure over 300 µΩ cm came out at 0.4 to 0.7 of that. Only one of the 93 held nitrogen, and none was a boride or phosphide of an early transition metal.", "at_300_k_microohm_cm": 195.0, "at_other_broadenings_microohm_cm": {"0.05 eV": 196.0, "0.2 eV": 196.0, "0.4 eV": 193.0}, "notes_on_the_results": {"cautions": ["Among the checked alloys that were calculated at 100 to 200 µΩ cm, one constant did as well as this method (22%), so a small difference from another such alloy may not be real."]}}, "density_of_states": {"method": "Our sums over the same levels, in r²SCAN without spin, by our plane-wave PAW DFT code, each broadened by exp(−x²/s²) with s = 0.15 eV, and counting both spins.", "known_error": "It wasn't checked against measurements. A measured Sommerfeld coefficient is larger than the bare one, by the electrons' coupling to vibrations and spins.", "at_the_fermi_level_per_ev_and_atom": 0.47}, "run_times": ["r²SCAN ground state and Kubo–Greenwood sums in our DFT code (100 atoms): 186 s on 16 vCPUs (AMD EPYC)."]}